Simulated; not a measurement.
{"formula": "Li2Mn2CrO6", "space_group": "P2_1", "property": "orbital make-up of the electronic states", "method": {"name": "r²SCAN+U (U = 1.7 eV on Mn and 1 eV on Cr), with Löwdin's projections of the states", "program": "our DFT code", "known_error": "In our tests on eleven compounds of Cr to Ni, VASP's U, which acts on other orbitals than our DFT code's, gave the d states 1 to 9 points more of the valence edge, in one made the lowest empty state another band's, and moved the d states' centre up by up to 0.4 eV and the anion's p down by up to 0.6 in the five where those were compared, while another choice of orbitals often changes a share by 10 to 60% of itself."}, "notes": ["Our DFT code projects the states on free atoms' orbitals, made orthogonal by Löwdin's method, and our own script averages over energy, so counts and shares are approximate.", "A shell's centre is the mean energy of the middle 80% of its filled states, over all its element's atoms, and its marks are the means around their 10% and 90% points. Its count includes its share of the bonds, so a formally empty shell has one too.", "What a shell has below the lowest energy that is counted, as in the 2s bands of N, O and F, is left out, so its count can be short.", "Energies are from the valence-band top, and states are counted down to −12 eV. A shell may have gaps between its marks, so its centre is a mean and needn't be a level. Weight in a distant band can pull a mark far out, and the centre too.", "The U lowers the filled states of the shell that it acts on and raises the empty ones, so these figures depend on its size.", "The shares of the highest filled and the lowest empty state are means over any states that are degenerate with them. Those within 0.3 eV can differ, since a flatter band nearby can outweigh that state.", "The rest of the states lies in shells that aren't named, such as most elements' outer s, or in no orbital, as between the atoms. Most metals' empty p shells aren't projected on, so their neighbours' counts and shares take in part of that weight.", "The remaining notes are on the crystal's structure and ground state.", "In our tests on oxides, the gap in r²SCAN with a U missed measured ones by 0.5 eV on average, and was about as often too wide as too narrow.", "r²SCAN+U can choose the wrong magnetic order, or give one to a crystal that really has none."], "caution": "The crystal's structure or ground state is in some doubt; see the notes after the results.", "values": {"filled_shells": {"Mn 3d": {"electrons_per_atom": 4.9, "centre_eV": -4.34, "lower_mark_eV": -6.6, "upper_mark_eV": -1.7}, "Cr 3d": {"electrons_per_atom": 4.1, "centre_eV": -2.5, "lower_mark_eV": -5.7, "upper_mark_eV": -0.7}, "O 2p": {"electrons_per_atom": 5.1, "centre_eV": -3.81, "lower_mark_eV": -6.0, "upper_mark_eV": -1.8}}, "shares_within_0.3_eV_of_the_valence_band_top_percent": {"O 2p": 50, "Mn 3d": 44, "Cr 3d": 2, "the rest": 4}, "shares_within_0.3_eV_of_the_conduction_band_bottom_percent": {"Mn 3d": 54, "O 2p": 36, "Cr 3d": 4, "the rest": 6}, "shares_of_the_highest_filled_state_percent": {"O 2p": 51, "Mn 3d": 42, "Cr 3d": 3, "the rest": 4}, "shares_of_the_lowest_empty_state_percent": {"Mn 3d": 52, "O 2p": 34, "Cr 3d": 4, "the rest": 10}}, "structure": {"cell": {"a": 4.936, "b": 9.945, "c": 5.085, "beta": 118.86}, "sites": [["Li", "2a", 0.0332, 0, 0.2855], ["Li", "2a", 0.3313, 0.5035, 0.4055], ["Mn", "2a", 0.0063, 0.2399, 0.9015], ["Mn", "2a", 0.3337, 0.2441, 0.5647], ["Cr", "2a", 0.336, 0.7482, 0.77], ["O", "2a", 0.0016, 0.6404, 0.4502], ["O", "2a", 0.0242, 0.3467, 0.2509], ["O", "2a", 0.316, 0.3445, 0.8804], ["O", "2a", 0.3303, 0.6429, 0.1085], ["O", "2a", 0.3545, 0.1347, 0.2746], ["O", "2a", 0.3572, 0.8525, 0.4507]], "relaxed_in": "r²SCAN+U (U = 1.7 eV on Mn and 1 eV on Cr)", "starting_structure": "a calculated one from the Alexandria database"}, "ground_state": {"method": "r²SCAN+U", "program": "our DFT code", "energy_above_hull_meV_per_atom": 73, "magnetic_order": "antiferromagnetic"}, "notes_on_the_results": {"notes": ["The remaining notes are on the crystal's structure and ground state.", "The electrons with a U may settle in several states, and this is the lowest that a search found in this cell."]}, "run_times": {"this_property": ["Our DFT code, r²SCAN+U single point with density of states (44 atoms, 45 k-points, 462-point k-mesh for the density of states, spin-polarised): 18 min on 16 vCPUs (Intel Xeon)."]}}